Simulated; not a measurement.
{"formula": "LaB6", "space_group": "Pm-3m", "property": "relaxed structure and ground state", "method": {"name": "vdW-DF3-opt2", "program": "VASP 6.6.1", "in_general": "The crystal is relaxed with density functional theory in VASP, a plane-wave PAW code, using vdW-DF3-opt2, a nonlocal van der Waals functional, with spin. DFT starts from a learned potential's guess (PET-MAD or PET-OMat) where that lies near the starting structure, and from the starting structure too where the guess goes far. A few collinear magnetic orders are tried wherever a moment survives, and the relaxation keeps the starting symmetry unless such an order lowers it. All this is at 0 K, for perfectly ordered crystals, without zero-point energy, spin–orbit coupling or a Hubbard U. VASP gives the energies, forces and stresses, and our own optimiser moves the atoms and the cell, with the stress corrected for the finite cutoff."}, "structure": {"cell": {"a": 4.14}, "sites": [["La", "1a", 0, 0, 0], ["B", "6f", 0.1995, 0.5, 0.5]], "relaxed_in": "vdW-DF3-opt2", "starting_structure": "a measured one from the Crystallography Open Database", "before_relaxation": {"space_group": "Pm-3m", "cell": {"a": 4.157}, "sites": [["La", "1a", 0, 0, 0], ["B", "6f", 0.1985, 0.5, 0.5]]}}, "values": {"volume_Å3_per_atom": 10.13, "density_g_per_cm3": 4.77, "formation_energy_eV_per_atom": -0.574, "band_gap_eV": 0.0, "magnetic_order": "none"}, "measured": ["Measured at an unlisted temperature: a = 4.157 Å (source paper unknown; COD 2104747). The relaxed volume is 1.2% smaller. In the measured cell, the relaxed fractional coordinates put every atom within 0.01 Å of its measured place."], "notes_on_the_results": {"notes": ["Relaxed LaB₆: space group Pm-3m, 7 atoms in the primitive cell, 10.13 Å³ per atom, 4.77 g/cm³", "Neighbours: La has 24 B at 3.04 Å. B has 5 B (1 at 1.65 and 4 at 1.76 Å) and 4 La at 3.04 Å.", "Formation energy: −0.574 eV per atom, from double hcp La (space group P6_3/mmc) and α-rhombohedral B (space group R-3m).", "Magnetism: no moments survive from a start with parallel spins.", "Band gap (vdW-DF3-opt2): none, so it is a metal. The density of states at the Fermi level, averaged over about 0.1 eV, is 0.13 per eV per atom."]}, "run_times": {"this_calculation": ["VASP, vdW-DF3-opt2 single point, 2 runs (7 atoms): 15 s (54 k-points, spin-polarised, light settings) and 38 s (686 k-points) on 16 vCPUs.", "The learned potential PET-OMat, finite-difference Hessian to precondition DFT's relaxation (7 atoms): 15 s on 4 vCPUs (AMD EPYC).", "VASP, vdW-DF3-opt2 relaxation (7 atoms, 256 k-points, 4 steps): 56 s on 16 vCPUs (Intel Xeon).", "VASP, vdW-DF3-opt2 single point with band energies (7 atoms, 686 k-points, bands at 78 k-points): 50 s on 16 vCPUs (AMD EPYC).", "Together these used 43 vCPU-minutes."]}}